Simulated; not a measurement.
{"formula": "Mg5NpN5", "space_group": "C2/m", "property": "Bader charges", "method": {"name": "r²SCAN, with Bader's analysis of the density", "program": "our DFT code", "known_error": "In our tests on over 100 crystals, our DFT code's and VASP's mean charges of an element differed by 0.01 e in the median, and by about 0.3 e at most, in perchlorates, where our DFT code's match a calculation with all the electrons."}, "notes": ["Sites are numbered by element in the order of the structure's list, and are given only where an element's atoms differ by 0.05 e or more.", "A Bader charge is not an oxidation state: in a salt it's usually smaller, and in an alloy it also counts how the atoms share the space.", "Our own script averages the atoms' charges, and gives any maximum of the density on a bond between two like atoms of a non-metal or metalloid to those atoms.", "The values leave out spin–orbit coupling.", "The remaining notes are on the crystal's structure and ground state.", "A partly filled 5f shell has several states in r²SCAN, and a calculation can end in one that is up to 0.1 eV per atom above the lowest, with another gap and another ranking of the magnetic orders.", "The ground state's moments on neptunium are the spins alone, without the orbital moments that spin–orbit coupling brings. The real moments on neptunium, and their order, may be quite different, or they may vanish.", "r²SCAN puts the filled 5f levels of neptunium too high and the empty ones too low, so the real gap may be much wider than r²SCAN's.", "With spin–orbit coupling a gap in r²SCAN is usually too narrow, so it needn't be nearer the real one than the gap without.", "r²SCAN can choose the wrong magnetic order, or give one to a crystal that really has none."], "structure": {"cell": {"a": 10.067, "b": 4.451, "c": 6.254, "beta": 108.74}, "sites": [["Mg", "2a", 0, 0, 0], ["Mg", "4i", 0.312, 0, 0.1649], ["Mg", "4i", 0.3258, 0, 0.656], ["Np", "2c", 0, 0, 0.5], ["N", "2d", 0, 0.5, 0.5], ["N", "4i", 0.1535, 0, 0.3316], ["N", "4i", 0.1645, 0, 0.8252]], "relaxed_in": "r²SCAN", "starting_structure": "a calculated one from the Alexandria database"}, "values": {"mean_charges_e": {"Mg": 1.68, "Np": 2.29, "N": -2.04}, "charges_of_unlike_sites_e": {"N1": -1.87, "N2": -2.07, "N3": -2.09}, "mean_basin_volumes_Å3": {"Mg": 5.4, "Np": 14.2, "N": 17.0}, "electrons_outside_the_atoms_per_formula_unit": 0.48}, "ground_state": {"method": "r²SCAN", "program": "our DFT code", "energy_above_hull_meV_per_atom": 44, "magnetic_order": "antiferromagnetic"}, "notes_on_the_results": {"notes": ["The density has maxima away from the nuclei, whose 0.48 electrons per formula unit belong to no atom.", "The basins leave out 5% of the cell, where the density is under 0.001 electrons per bohr³ or belongs to no atom."]}, "run_times": {"this_property": ["Our DFT code, r²SCAN single point with Bader charges (22 atoms, 160 k-points, spin-polarised): 79 s on 16 vCPUs (Intel Xeon)."]}}